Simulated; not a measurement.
{"formula": "BaPdPtBi2", "space_group": "P2_1/m", "property": "orbital make-up of the electronic states", "method": {"name": "r²SCAN+rVV10, with Löwdin's projections of the states", "program": "our DFT code", "known_error": "In our tests on 61 crystals, our DFT code and VASP agreed within 0.05 eV on a centre and 1 point on a share nine times in ten, but another choice of orbitals often changes a share by 10 to 60% of itself, and typically moves a centre by 0.1 eV, or by 0.3 for an early metal's d and 0.7 for a metal's p."}, "notes": ["Our DFT code projects the states on free atoms' orbitals, made orthogonal by Löwdin's method, and our own script averages over energy, so counts and shares are approximate.", "A shell's centre is the mean energy of the middle 80% of its filled states, over all its element's atoms, and its marks are the means around their 10% and 90% points. Its count includes its share of the bonds, so a formally empty shell has one too.", "Energies are from the Fermi level, and states are counted down to −12 eV, or −17 for Ba 5p, Bi 6s and Bi 6p. A shell may have gaps between its marks, so its centre is a mean and needn't be a level. Weight in a distant band can pull a mark far out, and the centre too.", "Densities of states are of both spins, and are converged to about 5%, except beside narrow peaks and in dips. Those at the Fermi level are averaged over about 0.1 eV, so beside a steep edge they take in its tail.", "The rest of the states lies in shells that aren't named, such as most elements' outer s, or in no orbital, as between the atoms. Most metals' empty p shells aren't projected on, so their neighbours' counts and shares take in part of that weight.", "The empty d shell of Ba is projected on for the shares, and not for the counts.", "The d shell of Ba is wide enough to take in part of the neighbours' states, so its weight at the Fermi level can be too high.", "These states are calculated without spin–orbit coupling, which would split Ba 5p, Bi 6p and Pt 5d."], "structure": {"cell": {"a": 4.945, "b": 4.884, "c": 10.772, "beta": 91.39}, "sites": [["Ba", "2e", 0.2386, 0.25, 0.2424], ["Pd", "2e", 0.8066, 0.25, 0.0015], ["Pt", "2e", 0.2512, 0.25, 0.6235], ["Bi", "2e", 0.2878, 0.25, 0.8796], ["Bi", "2e", 0.7474, 0.25, 0.5008]], "relaxed_in": "r²SCAN+rVV10", "starting_structure": "a calculated one from the Open Quantum Materials Database"}, "values": {"filled_shells": {"Ba 5p": {"electrons_per_atom": 6.0, "centre_eV": -13.68, "lower_mark_eV": -13.9, "upper_mark_eV": -13.0}, "Pd 4d": {"electrons_per_atom": 9.4, "centre_eV": -2.79, "lower_mark_eV": -4.1, "upper_mark_eV": -1.5}, "Pt 5d": {"electrons_per_atom": 9.2, "centre_eV": -3.25, "lower_mark_eV": -4.6, "upper_mark_eV": -1.7}, "Bi 6s": {"electrons_per_atom": 1.8, "centre_eV": -11.16, "lower_mark_eV": -12.6, "upper_mark_eV": -5.7}, "Bi 6p": {"electrons_per_atom": 3.6, "centre_eV": -3.12, "lower_mark_eV": -5.7, "upper_mark_eV": -0.5}}, "states_at_the_fermi_level_per_eV_per_atom": 0.51, "mean_states_per_eV_per_atom_in_ranges_from_the_fermi_level": {"−1.5 to 0 eV": 0.58, "−0.3 to 0 eV": 0.53, "0 to 0.3 eV": 0.5, "0 to 1.5 eV": 0.36}, "shares_at_the_fermi_level_percent": {"Bi 6p": 44, "Ba 5d": 17, "Pd 4d": 15, "Pt 5d": 12, "Bi 6s": 4, "the rest": 8}, "states_at_the_fermi_level_per_eV_per_atom_of_its_element": {"Ba 5d": 0.43, "Pd 4d": 0.37, "Pt 5d": 0.31, "Bi 6s": 0.048, "Bi 6p": 0.57}}, "ground_state": {"method": "r²SCAN+rVV10", "program": "our DFT code", "energy_above_hull_meV_per_atom": 0, "magnetic_order": "none"}, "notes_on_the_results": {"notes": ["Within 1.5 eV of the Fermi level the density of states, per eV and atom and averaged over about 0.1 eV, is highest (0.78) at −1.35 eV. Within 1.5 eV of the Fermi level it is lowest (0.23) at the upper end of that range."]}, "run_times": {"this_property": ["Our DFT code, r²SCAN+rVV10 single point with density of states, 2 runs (10 atoms, 196 k-points, 1,092-point k-mesh for the density of states): 49 to 58 s each on 16 vCPUs (AMD EPYC).", "Of these, the runs added for the analysis of the shells (methods run: r²SCAN+rVV10) used 13 vCPU-minutes.", "Of these, the runs added for the analysis of the Fermi level (methods run: r²SCAN+rVV10) used 15 vCPU-minutes.", "A calculation may also rest on runs that weren't added for it."]}}